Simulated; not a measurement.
{"formula": "Cr4GeSe8", "space_group": "R-3m", "property": "magnetic ground state among collinear orders", "method": {"name": "r²SCAN", "program": "dft", "known_error": "On metals of V to Ni other than oxides and halides in our tests, it told rightly whether a magnet has a net moment or is an antiferromagnet in 82 of 96, made strong magnets' net moments 14% too large on average, and gave moments to 13 of 22 that have no magnetic order. Its competing phases and elements may have used any of our builds. Put on one zero, their energies agreed within 0.13 meV per atom in nine of ten, but about one magnetic run in fifty ended in another state."}, "notes": ["The moments are spins alone, and a site's is that within a sphere whose radius is about 0.4 of its atom's shortest bond.", "A label such as Cr1 counts that element's sites, in the structure's order.", "The polarisation is averaged over about 0.1 eV.", "Moments that are too large can reverse the polarisation's sign, as they do in iron.", "In our tests r²SCAN made most magnetic metals' net moments too large, a few by over half. A weak moment can be several times too large, and even a large one may not be real.", "Without a U, r²SCAN can turn an insulating sulfide or selenide with moments into a metal, as r²SCAN did GaV₄S₈ in our tests, though most such metals had no gap in HSE06 either."], "caution": "Some of these results are doubtful; see the notes after them.", "values": {"magnetic_order": "ferromagnetic", "kind_of_order_is_decided_in_this_method": false, "net_moment_μB_per_formula_unit": 10.25, "magnetisation_T": 0.42, "site_moments_μB": {"Cr1": 2.94, "Cr2": 2.81, "Ge": -0.03, "Se1": -0.27, "Se2": -0.18}, "spin_polarisation_at_fermi_level_percent": 68, "list_of_orders": [{"order": "parallel spins", "energy_meV_per_magnetic_atom": 0}, {"order": "spins opposed in none of the Cr1–Cr2 pairs at 3.59 Å, none of the Cr2–Cr2 pairs at 3.59 Å and half of the Cr1–Cr2 pairs at 6.73 Å", "energy_meV_per_magnetic_atom": 5.3}, {"order": "spins opposed in none of the Cr1–Cr2 pairs at 3.59 Å, none of the Cr2–Cr2 pairs at 3.59 Å and all of the Cr1–Cr2 pairs at 6.73 Å", "energy_meV_per_magnetic_atom": 18.9}, {"order": "spins opposed in all of the Cr1–Cr2 pairs at 3.59 Å, none of the Cr2–Cr2 pairs at 3.59 Å and all of the Cr1–Cr2 pairs at 6.73 Å", "energy_meV_per_magnetic_atom": 30}]}, "structure": {"cell": {"a": 7.177, "c": 19.221}, "sites": [["Cr", "3a", 0, 0, 0], ["Cr", "9e", 0.5, 0, 0], ["Ge", "3b", 0, 0, 0.5], ["Se", "6c", 0, 0, 0.2583], ["Se", "18h", 0.1656, 0.8344, 0.5916]], "relaxed_in": "r²SCAN", "starting_structure": "a calculated one from the Alexandria database"}, "ground_state": {"method": "r²SCAN", "program": "dft", "energy_above_hull_meV_per_atom": 88}, "notes_on_the_results": {"notes": ["By their coarse meshes of k-points, the list's energies can be several meV off.", "Another structure of this formula, one built by analogy with a form of GeV₄Se₈, in space group F-43m, lies 73 meV per atom below the crystal.", "The magnetic order is undecided, since the lowest states are too close to rank with confidence. One of them has opposed spins and no net moment, and the values are for another.", "This is the lowest state found from 11 collinear starts. The list's distances and energies, per Cr, are from rougher runs with fewer k-points, on the structure relaxed from parallel spins. With the two compared states relaxed and with the full k-points, the best other state lies 3.9 meV per Cr higher. The best other state turns over less often than the simplest orders do, as with two layers up and two down, or unevenly, as with one spin in four. Against parallel spins, the lowest of the simplest lies at +15.9 meV per Cr with the full k-points. The list leaves out further states, from +49 up."]}}